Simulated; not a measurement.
{"formula": "TiRh4Zn2Ge", "space_group": "P4/mmm", "property": "optical response and colour of a metal", "method": {"name": "r²SCAN", "program": "dft", "known_error": "In our tests on 21 metals, its reflectance near 633 nm missed the measured one by 4 percentage points in the median, but by 19 to 28 in copper, TiN and AuAl₂, and in an earlier test by 38 in VN."}, "notes": ["The spectrum is that of independent particles, without local fields or spin–orbit coupling. The free electrons' damping isn't calculated, but taken as 0.1 eV. The transitions between bands are smeared by 0.1 eV, and their lifetimes, which would smooth peaks and dips, are left out.", "A reflectance is a flat surface's at normal incidence, and the colour is that of its mirror reflection in daylight. They and ε are means over polarisations. The film is free-standing and has that mean ε, and the sunlight is AM1.5G. The sphere is far smaller than the wavelength, and a value for a range is a mean over photon energy.", "The lowest plasmon is taken as the first energy at which ε₁ rises through zero with an ε₂ under 2, or under 5 if that zero is sharp. The strongest peak of energy loss can lie far higher. Over 8 eV ε₁ often grazes zero, so the plasmon can be many eV wide, and another zero could have counted. Its energy hasn't been tested against measurement."], "values": {"unscreened_plasma_energy_of_free_electrons_eV": 3.79, "least_unscreened_plasma_energy_over_polarisations_eV": 3.58, "polarisation_of_plasmon_and_onset": "along c", "lowest_plasmon_eV": 13.67, "interband_onset_eV": null, "reflectance_percent": {"450 nm": 54, "550 nm": 52, "633 nm": 50, "650 nm": 49}, "permittivity_at_633_nm": {"ε1": 15, "ε2": 21}, "interband_ε2": {"0.5 eV": 15, "0.75 eV": 20, "1 eV": 19, "1.25 eV": 21, "1.5 eV": 21, "2 eV": 21, "3 eV": 22, "5 eV": 9.2}, "colour_CIELAB": {"L*": 77, "a*": -1, "b*": -2, "C*": 2}, "sunlight_absorbed_by_an_opaque_piece_percent": 48, "daylight_through_a_10_nm_film_percent": 18, "width_of_hyperbolic_range_eV": 0.0, "absorption_of_a_small_sphere_in_water_um2_per_um3": {"400 to 700 nm": 8.9, "700 to 1350 nm": 4.4}, "mean_interband_ε2_from_800_to_2500_nm": 20}, "structure": {"cell": {"a": 4.215, "c": 6.121}, "sites": [["Ti", "1a", 0, 0, 0], ["Rh", "4i", 0, 0.5, 0.2572], ["Zn", "1b", 0, 0, 0.5], ["Zn", "1c", 0.5, 0.5, 0], ["Ge", "1d", 0.5, 0.5, 0.5]], "relaxed_in": "r²SCAN", "starting_structure": "a calculated one from the Open Quantum Materials Database"}, "ground_state": {"method": "r²SCAN", "program": "dft", "energy_above_hull_meV_per_atom": 0, "magnetic_order": "none"}, "notes_on_the_results": {"notes": ["The free electrons' plasma energy is 3.79 eV (3.6 across c and 4.2 along c). The plasmon is given for light polarised along c, where the crystal conducts best. That polarisation's ε₁ first rises through zero at 0.71 eV, but with an ε₂ of 23 that is too damped to count as a plasmon. The lowest zero that is sharp, or has little loss, is the plasmon at 13.67 eV.", "Up to 8 eV, the mean ε₂ of the transitions between bands has a local peak of 26 at 2.5 eV. For light polarised along c, the ε₂ of the transitions between bands is already over 1 at 0.3 eV, the lowest energy that is looked at, so no onset is given. A clear window, in which it stays under 1 just above the plasmon, is looked for only where the plasmon lies under 5 eV.", "At 633 nm, depending on the polarisation, it reflects 51% across c and 46% along c, a contrast of 5 points.", "The absorption of a small sphere of it in water has no strong, clear peak between 0.5 and 5 eV, but rises to 55 μm² per μm³ by 5 eV. The sphere's plasmon needs ε₁ near −3.5 and a small ε₂.", "From 7.15 eV to 7.48 eV, ε₁ is negative for one polarisation and positive for another, and that is the widest of several such stretches. But to count as hyperbolic it has to be larger in size than ε₂ in both, and no such range is 0.05 eV wide. Within that stretch it comes nearest at 7.32 eV, where ε is −0.58 + 6.2i across c and 0.36 + 5.3i along c."]}, "run_times": {"this_property": ["r²SCAN single point with independent-particle optics (8 atoms, 500 k-points, 121 bands, k·p interpolation between the k-points): 87 s on 4 vCPUs (AMD EPYC)."]}}